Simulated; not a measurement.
{"formula": "Zr6AuIn", "space_group": "P4/mmm", "property": "plasma frequency and Fermi velocity", "method": {"name": "r²SCAN", "program": "The DFT code and BoltzTraP2 26.3.1", "known_error": "In our tests on 28 metals, its plasma frequencies missed the measured ones by 13% in the median and were mostly too high, most of all in the magnets Fe and FeSn, at 1.7 and 2.6 times the measured."}, "notes": ["BoltzTraP2 interpolated the bands from 726 irreducible k-points. The sums over the Fermi surface are at 300 K, without spin–orbit coupling. The plasma frequency is Drude's, unscreened. All electrons are taken to have one mean free path λ, which isn't calculated. Correlations that make electrons heavier are left out."], "caution": "The crystal's structure or ground state is in some doubt; see the notes after the results.", "values": {"plasma_frequency_eV": 3.28, "rms_fermi_velocity_1e5_m_per_s": 3.24, "resistivity_times_mean_free_path_1e-16_ohm_m2": 16.2, "lowest_plasma_frequency_eV": 3.01, "highest_plasma_frequency_eV": 3.41, "resistivity_times_mean_free_path_along_best_axis_1e-16_ohm_m2": 14.9, "resistivity_times_mean_free_path_along_worst_axis_1e-16_ohm_m2": 19.5}, "structure": {"cell": {"a": 4.415, "c": 8.852}, "sites": [["Zr", "1a", 0, 0, 0], ["Zr", "1b", 0, 0, 0.5], ["Zr", "4i", 0, 0.5, 0.2452], ["Au", "1c", 0.5, 0.5, 0], ["In", "1d", 0.5, 0.5, 0.5]], "relaxed_in": "r²SCAN", "starting_structure": "a calculated one from the Alexandria database"}, "ground_state": {"method": "r²SCAN", "program": "dft", "energy_above_hull_meV_per_atom": 55, "magnetic_order": "none"}, "notes_on_the_results": {"notes": ["The plasma frequency is 3.41 eV in the ab plane and 3.01 along c, with a root mean square of 3.28. On their own k-mesh, these sums have 0.85 states per eV and atom at the Fermi level.", "The resistivity times λ is 14.9 × 10⁻¹⁶ Ω m² in the ab plane and 19.5 along c, with a harmonic mean of 16.2.", "The remaining notes are on the crystal's structure and ground state.", "Another structure of this formula, one from Alexandria in space group Pm-3, lies 54 meV per atom below the crystal."]}, "run_times": {"this_property": ["r²SCAN single point with band energies, 2 runs (8 atoms, 294 k-points): 19 s (bands at 56 k-points) and 23 s (bands at 126 k-points) on 4 vCPUs (Intel Xeon).", "r²SCAN single point with band energies, 5 runs (8 atoms, 294 k-points): from 8 s (bands at 320 k-points) to 19 s (bands at 288 k-points) on 16 vCPUs, summing to 52 s.", "BoltzTraP2, band interpolation and Boltzmann transport, 4 runs (8 atoms, 8 bands): from 3 s (56 irreducible k-points) to 6 s (726 irreducible k-points) on 4 vCPUs (AMD EPYC), summing to 15 s.", "Together these used 18 vCPU-minutes."]}}